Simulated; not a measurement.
{"formula": "Ac2PbAt2", "space_group": "R-3m", "property": "electric field gradients and quadrupole couplings", "method": {"name": "r²SCAN+rVV10", "program": "dft", "known_error": "In our tests on 74 crystals, 83 quadrupole couplings of various elements lay typically 10% from the measured ones, and within 25% four times in five, though small ones can be far off."}, "notes": ["The gradients are for atoms at rest. Vzz is the tensor's principal value of largest size.", "Spin–orbit coupling is left out, which can move the gradients at and beside Pb and At. In our tests it moved some heavy elements' by next to nothing, and Bi's in Bi₂Se₃ by over half.", "The remaining notes are on the crystal's structure and ground state.", "Nearly all the compounds of At from which the hull is built are copies of like elements' compounds, so a missing competing phase is likelier than usual.", "Spin–orbit coupling, left out unless a result names it, is strong in At. In our r²SCAN tests it raised four astatides' formation energies by 0.2 eV per At atom, lowered KAtF₄'s by as much, and narrowed the astatides' gaps by up to 0.9 eV.", "The ground state's two gaps alone don't show whether spin–orbit coupling has inverted the bands.", "Without spin–orbit coupling, the gap in r²SCAN+rVV10 of a compound of Pb, Bi or Po can be far wider than the real one, as it is in PbTe and Bi₂Te₃.", "With spin–orbit coupling a gap in r²SCAN+rVV10 is usually too narrow, unless the bands are inverted, so it needn't be nearer the real one than the gap without."], "structure": {"cell": {"a": 4.849, "c": 33.798}, "sites": [["Ac", "6c", 0, 0, 0.3877], ["Pb", "3a", 0, 0, 0], ["At", "6c", 0, 0, 0.2155]], "relaxed_in": "r²SCAN+rVV10", "starting_structure": "a guess, made by putting other elements into another crystal's structure, with its cell estimated from like compounds, by learned potentials and a fit to DFT's volumes"}, "values": {"sites": {"Ac": {"Vzz_1e21_V_per_m2": 3.04, "asymmetry": 0.0, "Vzz_axis": "along c"}, "Pb": {"Vzz_1e21_V_per_m2": 2.14, "asymmetry": 0.0}, "At": {"Vzz_1e21_V_per_m2": -2.41, "asymmetry": 0.0}}}, "ground_state": {"method": "r²SCAN+rVV10", "program": "dft", "energy_above_hull_meV_per_atom": 0, "magnetic_order": "none"}, "notes_on_the_results": {"notes": ["We haven't compared a gradient at Ac, Pb and At with measurement, so the known error doesn't cover it."]}, "run_times": {"this_property": ["r²SCAN+rVV10 single point with electric field gradients (5 atoms, 242 k-points): 30 s on 4 vCPUs (Intel Xeon)."]}}